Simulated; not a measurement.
{"step": "Al(C2H5)Cl* → Al(C2H5)* + Cl*", "face": "Al₃Ti(110)", "about": "Part of a network of reactions for the thermal atomic layer deposition of Al3Ti on itself. The slab was cut from the crystal at rev-vdW-DF2's lattice (a = 3.833, c = 8.610 Å), and is 8.1 Å thick, with its lowest 57% of atoms held and Al outermost. In rev-vdW-DF2 it had the lowest surface energy of 23 endings of 9 low-index faces that aren't polar, each in its smallest cell, at chemical potentials midway between those of the film's equilibria with its two neighbouring solids. In rev-vdW-DF2's tests of this slab with Cl, CO and an adatom, a finer k-mesh than the energies' moved an energy of adsorption by up to 0.03 eV (1.9%), a wider cell (where the site was the same) by 0.007 eV (0.5%), and more held layers by 0.07 eV (4.5%), where the percentages are of those energies' mean size.", "method": "Plane-wave PAW DFT in our DFT code. rev-vdW-DF2 made the structures and vibrations, from starts that learned potentials proposed, and r²SCAN+rVV10, optB88-vdW and RPBE are single points on those structures. optB88-vdW is close kin to rev-vdW-DF2, so their agreement shows little, and RPBE has no dispersion, so it binds large fragments too weakly. A star marks what is adsorbed. Each fragment is alone in its cell on a clean face, where a film that grows is crowded and rough. Energies are electronic, with no zero-point energy unless they say so. The slab is Al66Ti18, with its lowest 48 atoms held, in a cell of 1.40 nm² by 27.5 Å, with a dipole correction. Its k-mesh is 2×2 shifted for structures and 3×3 shifted for energies, which are extrapolated from a Gaussian smearing of 0.2 eV. Each energy had a search for lower electronic states. rev-vdW-DF2's also tested for a magnet, and the other methods have spin only where it found one. Wavenumbers are with the slab held still, so by the reduced mass the stretch of a bond to one of its atoms is too low, by up to about half where that atom is much the lighter. Reactants and products are each at their lowest found, and apart, from runs that aren't among those timed here. Atoms count as bonded within 1.22 times the sum of their covalent radii plus 0.1 Å, and hollows of different stacking aren't told apart.", "search": "The learned potential PET-MAD began 18 scans and 40 guesses with the bonds half made, and refined the lowest, which it also tried at 24 other places. Another learned potential climbed from 32 copies of the lowest tops. DFT tried 4 of the lowest paths, and a lower one may exist. Moves between sites and conformers are taken to be faster than the step. One calculator jumped between all these structures, which is the likely cause of any warning on its trajectory's energy.", "known_errors": ["Against 15 barriers of small molecules on Ru, Rh, Ir and NiAl, derived from measurements (three are those of functionals that match molecular beams, one of them RPBE), the mean absolute error was 0.41 eV (46% of the mean size) in rev-vdW-DF2, 0.50 (55%) in r²SCAN+rVV10, 0.35 (39%) in optB88-vdW and 0.16 (18%) in RPBE. On average rev-vdW-DF2 put the 7 from the gas 0.56 eV (77%) too low, the 5 splittings on the surface 0.29 eV (31%) too low and the 3 recombinations 0.28 eV (22%) too high. In rev-vdW-DF2, 29 differences between them of over 0.2 eV (0.87 on average) were 58% off, and 86% had the right sign. So rev-vdW-DF2 missed our pass mark (0.2 eV and 25%, with differences under 50% off and 85% right in sign). RPBE met it. Trends between faces are barely tested. No measured case had a halogen, a precursor or a large ligand, or was on Mo or a silicide.", "In all 26 whole reactions that were checked against tabulated enthalpies (of metal halides, carbonyls and RuO₄), all four methods put the way from the gaseous precursor to the film too far uphill, by a mean 1.6 to 1.9 eV a molecule (47% to 57% of the mean size). Their spread doesn't show this error, and how it's shared among the steps is unknown.", "A random 162 steps were searched again on PET-MAD alone, about three times as hard and from another seed. In rev-vdW-DF2 its top was over 0.1 eV lower (about 14% of a typical barrier) in 24, and that much higher in 11. Only 10 of the lower ones were converged saddles that lead to the products, and those were at most 0.5 eV lower.", "As a test of the program alone, VASP made r²SCAN+rVV10 single points on the same structures for 1099 steps of smaller fragments without spin. Its barriers differed from our DFT code's by a mean 0.004 eV (0.6% of their mean size), and by at most 0.03."], "outcome": "The top is a saddle that was converged on DFT's forces, with a negative curvature along its mode. DFT relaxations from its two sides gave the structures before and after it. Those could stop at 0.05 eV/Å, so either may be a shelf and no true minimum.", "top_above_the_reactants_eV": {"rev-vdW-DF2": 0.23, "r²SCAN+rVV10": 0.26, "optB88-vdW": 0.23, "RPBE": 0.18, "range": "0.08 eV, 36% of their mean size (0.03 eV without RPBE)"}, "reaction_energy_eV": {"rev-vdW-DF2": 0.27, "r²SCAN+rVV10": 0.27, "optB88-vdW": 0.28, "RPBE": 0.17, "range": "0.11 eV, 44% of their mean size (0.01 eV without RPBE)", "signs": "agree"}, "rates": {"about": "By transition-state theory, at kT/h over the highest in free energy of the top and the two sides, with no tunnelling, diffusion or count of equivalent paths. Where two fragments meet, a constant is per site, and is to be multiplied by both coverages. The adsorbate's atoms vibrate harmonically on a rigid slab, with imaginary modes and those under 50 cm⁻¹ raised to that, which understates the entropy of what is loosely bound.", "°C": [200, 300, 400], "forward": {"rev-vdW-DF2_zero_point_change_to_the_top_eV": -0.01, "rev-vdW-DF2_prefactor_over_the_top_at_300_°C_per_s": "4.7e+12", "log10_rate_constant_per_s": {"rev-vdW-DF2": [10.3, 10.7, 11.0], "r²SCAN+rVV10": [10.0, 10.5, 10.8], "optB88-vdW": [10.2, 10.7, 11.0], "RPBE": [10.8, 11.1, 11.4], "range": [0.8, 0.6, 0.6], "range_without_RPBE": [0.3, 0.2, 0.2]}}, "backward": {"rev-vdW-DF2_zero_point_change_to_the_top_eV": 0.0, "rev-vdW-DF2_prefactor_over_the_top_at_300_°C_per_s": "1.5e+12", "log10_rate_constant_per_s": {"rev-vdW-DF2": [12.6, 12.5, 12.5], "r²SCAN+rVV10": [12.3, 12.3, 12.2], "optB88-vdW": [12.7, 12.6, 12.5], "RPBE": [12.0, 12.1, 12.1], "range": [0.7, 0.5, 0.4], "range_without_RPBE": [0.4, 0.3, 0.3]}}}, "in_rev-vdW-DF2": {"apart": {"Al(C2H5)Cl*": "Al to 4 Al and 1 Ti; Cl to 1 Al", "Al(C2H5)*": "Al to 4 Al and 1 Ti", "Cl*": "Cl to 2 Al"}, "along_the_path": {"before": {"eV_against_the_top_on_the_structures_mesh": -0.22, "parting_Al1–Cl9_Å": 2.4, "bonded": "Al to 4 Al and 1 Ti; Cl to 1 Al"}, "top": {"eV_against_the_top_on_the_structures_mesh": 0.0, "parting_Al1–Cl9_Å": 3.29, "bonded": "Al to 4 Al and 1 Ti; Cl to 2 Al"}, "after": {"eV_against_the_top_on_the_structures_mesh": -0.03, "parting_Al1–Cl9_Å": 3.61, "bonded": "Al to 4 Al and 1 Ti; Cl to 2 Al"}}, "at_the_top": {"bonds_to_the_slab_Å": {"Al1–Ti(s)": [2.59], "Al1–Al(s)": [2.85, 2.85, 2.97, 2.97], "Cl9–Al(s)": [2.29, 2.84]}, "own_bonds_Å": {"Al1–C2": 1.98, "C2–H3": 1.1, "C2–H4": 1.1, "C2–C5": 1.54, "C5–H6": 1.1, "C5–H7": 1.1, "C5–H8": 1.1}, "bader_charge_e": -0.82, "bader_charges_e": {"Al1": 0.7, "C2": -0.67, "H3": -0.01, "H4": 0.0, "C5": 0.03, "H6": -0.01, "H7": -0.02, "H8": -0.01, "Cl9": -0.83}, "work_function_eV": {"clean": 4.3, "with_it": 4.38}, "d_band_centre_of_the_bonded_atoms_when_clean_eV": 1.23, "largest_move_of_a_slab_atom_Å": 0.1, "wavenumbers_cm-1": "54i 30 42 58 83 108 143 183 225 240 276 585 597 899 929 976 1161 1210 1362 1388 1442 1455 2921 2923 2964 2979 2991", "structure_Å": "Al1 0.00 0.00 1.29; C2 -0.27 0.17 3.24; H3 -1.33 0.41 3.42; H4 -0.10 -0.82 3.70; C5 0.64 1.23 3.89; H6 1.70 0.98 3.76; H7 0.48 2.22 3.45; H8 0.46 1.31 4.97; Cl9 2.47 -1.99 2.17; Ti(s) 0.20 -0.02 -1.29; Al(s) -1.20 -2.23 -0.02; Al(s) 1.58 2.15 -0.02; Al(s) 1.58 -2.20 0.07; Al(s) -1.20 2.21 -0.04; Al(s) 4.30 -2.17 0.00"}}, "notes": ["In rev-vdW-DF2, optB88-vdW the top lies below the reactants or the products, so the barrier is only the rise to the higher of those."], "run_times": ["a search for a fragment's poses with the learned potential PET-MAD (93 atoms): 1,032 s on 16 vCPUs (Intel Xeon).", "a search for a step's saddles with the learned potential PET-MAD (93 atoms): 797 s on 16 vCPUs (Intel Xeon).", "rev-vdW-DF2 search for a saddle and its ends in our DFT code, with the learned potential PET-MAD choosing the steps, 2 runs (93 atoms): 560 to 625 s each on 16 vCPUs (AMD EPYC, Intel Xeon).", "rev-vdW-DF2 relaxation of a slab in our DFT code (84 atoms): 22 s on 16 vCPUs (AMD EPYC).", "rev-vdW-DF2 single point on a slab in our DFT code, with a search for lower electronic states, 3 runs (84 to 93 atoms): 15 to 536 s each on 16 vCPUs (AMD EPYC, Intel Xeon).", "r²SCAN+rVV10 single point on a slab in our DFT code, with a search for lower electronic states, 2 runs (84 to 93 atoms): 85 to 519 s each on 16 vCPUs (AMD EPYC, Intel Xeon).", "optB88-vdW single point on a slab in our DFT code, with a search for lower electronic states, 2 runs (84 to 93 atoms): 29 to 58 s each on 16 vCPUs (AMD EPYC).", "RPBE single point on a slab in our DFT code, with a search for lower electronic states, 2 runs (84 to 93 atoms): 21 to 36 s each on 16 vCPUs (AMD EPYC).", "searches for saddles and their ends with a learned potential, and not DFT (93 atoms): 21 s on one shared H100.", "rev-vdW-DF2 force constants of an adsorbate by finite differences in our DFT code, 2 runs (93 atoms): 296 to 591 s each on 16 vCPUs (AMD EPYC)."]}